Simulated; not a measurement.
{"formula": "NiP2Se6", "space_group": "C2", "property": "relaxed structure and formation energy", "method": {"name": "r²SCAN+rVV10", "program": "dft", "known_error": "On layered crystals in our tests, it missed measured formation enthalpies by 0.08 eV per atom and volumes by 1.9% on average. Its competing phases and elements may have used any of our builds. Put on one zero, their energies agreed within 0.13 meV per atom in nine of ten, but about one magnetic run in fifty ended in another state."}, "notes": ["A learned potential took the relaxation's first steps, and DFT finished it. No distortion of lower symmetry was looked for, except any that an order of spins or orbitals brings, so the crystal may be unstable against one.", "The hull is built from a list of measured and predicted phases of these elements, in the same method. Most of those were relaxed by a learned potential and then loosely by DFT, which in a few left the potential's cell as it was.", "In our tests the cohesive energies of 22 transition metals missed by 0.4 eV per atom on average, and a compound carries its elements' errors in proportion.", "A label such as Se1 counts that element's sites, in the structure's order.", "Our list of phases has no other structure of this formula, so none was compared."], "caution": "Some of these results are doubtful; see the notes after them.", "values": {"formation_energy_eV_per_atom": -0.132, "energy_above_hull_meV_per_atom": 45, "cohesive_energy_eV_per_atom": 3.27, "band_gap_eV": 0.28, "gap_is_direct": false, "least_direct_gap_eV": 0.46, "density_g_per_cm3": 4.68, "volume_Å3_per_atom": 23.41, "magnetic_order": "none", "dimensions_of_bonding": 2, "is_polar": true, "nearest_neighbours_Å": {"P–P": 2.17, "P–Se": 2.2, "Ni–Se": 2.42}, "neighbours": {"Ni": "6 Se (2 at 2.42, 2 at 2.43 and 2 at 2.44 Å) [NiSe₆ octahedron, angles 81 to 99°]", "P": "1 P at 2.17 Å and 3 Se (2 at 2.20 and 1 at 2.21 Å)", "Se1": "1 P at 2.20 Å and 1 Ni at 2.44 Å (P–Se–Ni 105°)", "Se2": "1 P at 2.21 Å and 1 Ni at 2.43 Å (P–Se–Ni 105°)", "Se3": "1 P at 2.20 Å and 1 Ni at 2.42 Å (P–Se–Ni 105°)"}, "lowest_mixture_of_other_formulas": [{"formula": "NiPSe3", "space_group": "C2/m", "share_of_atoms": 0.556, "formation_energy_eV_per_atom": -0.282, "structure_is_from": "the Materials Project"}, {"formula": "P2Se7", "space_group": "P-1", "share_of_atoms": 0.375, "formation_energy_eV_per_atom": -0.041, "structure_is_by_analogy": true}, {"formula": "P2Se3", "space_group": "P2_1/c", "share_of_atoms": 0.069, "formation_energy_eV_per_atom": -0.069, "structure_is_by_analogy": true}], "energy_above_that_mixture_meV_per_atom": 45}, "structure": {"cell": {"a": 6.084, "b": 10.543, "c": 6.838, "beta": 106.07}, "sites": [["Ni", "2a", 0, 0, 0], ["P", "4c", 0.0515, 0.667, 0.1648], ["Se", "4c", 0.2271, 0.8501, 0.245], ["Se", "4c", 0.224, 0.1511, 0.2422], ["Se", "4c", 0.2265, -0.001, 0.7591]], "relaxed_in": "r²SCAN+rVV10", "before_relaxation": {"source": "a calculated one from the Alexandria database", "space_group": "C2", "cell": {"a": 6.189, "b": 10.725, "c": 7.538, "beta": 104.52}, "sites": [["Ni", "2a", 0, 0, 0], ["P", "4c", 0.0459, 0.6665, 0.1497], ["Se", "4c", 0.2099, 0.8513, 0.2237], ["Se", "4c", 0.2202, 0.1449, 0.2237], ["Se", "4c", 0.2244, 0.0037, 0.7759]]}}, "notes_on_the_results": {"notes": ["With a gap as narrow as this crystal's, r²SCAN+rVV10 can put the wrong valley lowest, as it does in Ge.", "Through its 6 Se, Ni shares corners with 6 P. Through its 3 Se, P shares corners with 3 Ni.", "The strongest bonds, judged by their lengths, form layers, and the shortest contact between those is Se–Se at 3.84 Å.", "The formation energy is relative to ferromagnetic fcc Ni, black P (measured enthalpies usually start from red P or else from white P, which lies higher) and trigonal Se.", "No lower state came from starting with parallel or opposed spins.", "The band gap is indirect, from Γ to a point near k = (0.33, 0, −0.29). The least direct gap lies at a point near k = (0.23, 0.98, 0.33). Here k is in the reciprocal axes of the conventional cell.", "In r²SCAN+rVV10, a gap as narrow as this crystal's is often half the real one, or less."]}, "run_times": {"relaxation_and_ground_state": ["The learned potential PET-OMat, first guess at the structure, which DFT may not use (9 atoms): 11 s on 4 vCPUs (AMD EPYC).", "r²SCAN+rVV10 single point, 6 runs (9 atoms): from 10 s (4×4×4 k-mesh, light settings) to 26 s (192 k-points) on 4 vCPUs (AMD EPYC), summing to 1.8 min.", "r²SCAN+rVV10 single point, 5 runs (18 atoms, 32 k-points, spin-polarised, light settings): 11 to 17 s each on 16 vCPUs (AMD EPYC), summing to 67 s.", "r²SCAN+rVV10 relaxation, 3 runs (9 atoms): from 14 s (180 k-points, 2 steps) to 22 s (100 k-points, 9 steps) on 16 vCPUs (AMD EPYC), summing to 51 s.", "r²SCAN+rVV10 single point with band energies, 2 runs (9 atoms, 108 k-points): 14 s (bands at 82 k-points) and 23 s (bands at 197 k-points) on 16 vCPUs (AMD EPYC).", "r²SCAN+rVV10 single point with band energies (9 atoms, 108 k-points, bands at 34 k-points): 28 s on 4 vCPUs (AMD EPYC).", "Together these used 51 vCPU-minutes."]}}